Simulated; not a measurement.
{"formula": "CaY2CBi", "space_group": "P4/mmm", "property": "relaxed structure and formation energy", "method": {"name": "r²SCAN", "program": "dft", "known_error": "On compounds other than oxides and halides in our tests, it missed measured formation enthalpies by 0.06 eV per atom and volumes by 1.6% on average. Its competing phases and elements may have used any of our builds. Put on one zero, their energies agreed within 0.13 meV per atom in nine of ten, but about one magnetic run in fifty ended in another state."}, "notes": ["A learned potential took the relaxation's first steps, and DFT finished it. No distortion of lower symmetry was looked for, except any that an order of spins or orbitals brings, so the crystal may be unstable against one.", "The values with spin–orbit coupling rest on a further run, with no atom moved. All the others leave it out. In our tests on four compounds of Pb, formation energies lay 0.12 eV per atom below measured enthalpies on average without the coupling, and 0.03 below with it.", "The hull is built from a list of measured and predicted phases of these elements, in the same method. Most of those were relaxed by a learned potential and then loosely by DFT, which in a few left the potential's cell as it was.", "In our tests the cohesive energies of 22 transition metals missed by 0.4 eV per atom on average, and a compound carries its elements' errors in proportion.", "Without spin–orbit coupling, which lowers free atoms of Tl, Pb, Bi and Po, the cohesive energy is too high.", "The states at the Fermi level are averaged over about 0.1 eV.", "Our list of phases has no other structure of this formula, so none was compared."], "values": {"formation_energy_eV_per_atom": -0.669, "energy_above_hull_meV_per_atom": 69, "cohesive_energy_eV_per_atom": 4.71, "band_gap_eV": 0.0, "states_at_fermi_level_per_eV_per_atom": 0.42, "unenhanced_sommerfeld_coefficient_mJ_per_K2_per_mol_of_atoms": 0.99, "density_g_per_cm3": 6.04, "volume_Å3_per_atom": 24.15, "magnetic_order": "none", "formation_energy_with_spin_orbit_eV_per_atom": -0.648, "band_gap_with_spin_orbit_eV": 0.0, "states_at_fermi_level_with_spin_orbit_per_eV_per_atom": 0.42, "dimensions_of_bonding": 3, "is_polar": false, "nearest_neighbours_Å": {"Y–C": 2.45, "Ca–C": 2.51, "Ca–Bi": 3.47}, "neighbours": {"Ca": "2 C at 2.51 Å (180° apart), 4 Bi at 3.47 Å and 8 Y at 3.51 Å", "Y": "2 C at 2.45 Å (180° apart), 4 Y at 3.47 Å, 4 Ca at 3.51 Å and 4 Bi at 3.51 Å", "C": "4 Y at 2.45 Å and 2 Ca at 2.51 Å [CY₄Ca₂ octahedron]", "Bi": "4 Ca at 3.47 Å and 8 Y at 3.51 Å [cuboctahedron]"}, "lowest_mixture_of_other_formulas": [{"formula": "Y2C", "space_group": "R-3m", "share_of_atoms": 0.408, "formation_energy_eV_per_atom": -0.418, "structure_is_from": "the Materials Project"}, {"formula": "Ca5Bi3", "space_group": "Pnma", "share_of_atoms": 0.32, "formation_energy_eV_per_atom": -1.042, "structure_is_from": "the Materials Project"}, {"formula": "YBi", "space_group": "Fm-3m", "share_of_atoms": 0.16, "formation_energy_eV_per_atom": -1.128, "structure_is_from": "the Materials Project"}, {"formula": "Y3C4", "space_group": "P4/mnc", "share_of_atoms": 0.112, "formation_energy_eV_per_atom": -0.475, "structure_is_from": "the Materials Project"}], "energy_above_that_mixture_meV_per_atom": 69}, "structure": {"cell": {"a": 4.903, "c": 5.024}, "sites": [["Ca", "1a", 0, 0, 0], ["Y", "2e", 0, 0.5, 0.5], ["C", "1b", 0, 0, 0.5], ["Bi", "1c", 0.5, 0.5, 0]], "relaxed_in": "r²SCAN", "before_relaxation": {"source": "a calculated one from the Alexandria database", "space_group": "P4/mmm", "cell": {"a": 4.924, "c": 5.044}, "sites": [["Ca", "1a", 0, 0, 0], ["Y", "2e", 0, 0.5, 0.5], ["C", "1b", 0, 0, 0.5], ["Bi", "1c", 0.5, 0.5, 0]]}}, "notes_on_the_results": {"notes": ["The formation energy is relative to fcc Ca, hcp Y (ferromagnetic in r²SCAN, unlike the real metal; the moments lower that metal by about 40 meV per Y atom), graphite and rhombohedral Bi.", "No lower state came from starting with parallel or opposed spins."]}, "run_times": {"relaxation_and_ground_state": ["The learned potential PET-MAD, first guess at the structure, which DFT may not use (5 atoms): 16 s on 4 vCPUs (AMD EPYC).", "r²SCAN single point, 12 runs: from 6 s (5 atoms, 250 k-points, light settings) to 15 s (10 atoms, 128 k-points, spin-polarised, light settings) on 4 vCPUs (AMD EPYC), summing to 2.1 min.", "r²SCAN relaxation (5 atoms, 320 k-points, 4 steps): 13 s on 4 vCPUs (AMD EPYC).", "r²SCAN single point with band energies (5 atoms, 360 k-points, bands at 186 k-points): 12 s on 4 vCPUs (AMD EPYC).", "r²SCAN single point with density of states (5 atoms, 216 k-points, 1,728-point k-mesh for the density of states): 20 s on 4 vCPUs (AMD EPYC).", "r²SCAN+SOC single point with density of states (5 atoms, 216 k-points, 1,728-point k-mesh for the density of states): 13 s on 16 vCPUs (AMD EPYC).", "Together these used 16 vCPU-minutes."]}}